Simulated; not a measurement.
{"formula": "Ce2NpN2Se2", "space_group": "C2/m", "property": "plasma frequency and Fermi velocity", "method": {"name": "r²SCAN", "program": "The DFT code and BoltzTraP2 26.3.1", "known_error": "In our tests on 28 metals, its plasma frequencies missed the measured ones by 13% in the median and were mostly too high, most of all in the magnets Fe and FeSn, at 1.7 and 2.6 times the measured."}, "notes": ["BoltzTraP2 interpolated the bands from 1009 irreducible k-points. The sums over the Fermi surface are at 300 K, without spin–orbit coupling. The plasma frequency is Drude's, unscreened. All electrons are taken to have one mean free path λ, which isn't calculated. Correlations that make electrons heavier are left out.", "In reality an actinide's 5f bands are much changed by spin–orbit coupling and by correlation, which are left out, so these figures are only a rough guide wherever those bands reach the Fermi level.", "These are the figures of the magnetic order that is given, and can change much with that order.", "Where Ce's 4f states lie at the Fermi level, their correlation can make the real velocity and plasma frequency far lower.", "The remaining notes are on the crystal's structure and ground state.", "r²SCAN leaves the 4f electron of trivalent Ce at the Fermi level, which can make an insulator a metal. A partly filled 4f shell has several states in r²SCAN, and a calculation can end in one that is up to 0.1 eV per atom above the lowest.", "A partly filled 5f shell has several states in r²SCAN, and a calculation can end in one that is up to 0.1 eV per atom above the lowest, with another gap and another ranking of the magnetic orders. In our tests, r²SCAN's volumes for metals with moments on uranium, plutonium or americium ran from 6% too small to 15% too large.", "The ground state's moments on neptunium are the spins alone, without the orbital moments that spin–orbit coupling brings. The real moments on neptunium, and their order, may be quite different, and in many such metals they vanish.", "DFT can miss strong correlation in the 5f bands of neptunium, so the real states at the Fermi level may be quite different.", "r²SCAN can give a metal moments that are too large, or that the real one lacks, and can choose the wrong order."], "caution": "Some of these results are doubtful; see the notes after them.", "structure": {"cell": {"a": 12.311, "b": 3.984, "c": 7.327, "beta": 121.74}, "sites": [["Ce", "4i", 0.1915, 0, 0.7478], ["Np", "2a", 0, 0, 0], ["N", "4i", 0.1894, 0, 0.0755], ["Se", "4i", 0.4309, 0, 0.6622]], "relaxed_in": "r²SCAN", "starting_structure": "a calculated one from the Alexandria database"}, "values": {"plasma_frequency_eV": 0.51, "rms_fermi_velocity_1e5_m_per_s": 1.63, "resistivity_times_mean_free_path_1e-16_ohm_m2": 441, "lowest_plasma_frequency_eV": 0.31, "highest_plasma_frequency_eV": 0.7, "resistivity_times_mean_free_path_along_best_axis_1e-16_ohm_m2": 318, "resistivity_times_mean_free_path_along_worst_axis_1e-16_ohm_m2": 752, "spin_polarisation_of_current_percent": 100}, "ground_state": {"method": "r²SCAN", "program": "dft", "energy_above_hull_meV_per_atom": 0, "magnetic_order": "ferromagnetic", "kind_of_order_is_decided_in_this_method": false}, "notes_on_the_results": {"notes": ["The plasma frequency is 0.70 eV along b, 0.43 at 15° from c and 0.31 at 15° from the normal to the bc plane, with a root mean square of 0.51.", "The resistivity times λ is 318 × 10⁻¹⁶ Ω m² along b, 430 at 17° from the normal to the ab plane and 752 at 17° from a, with a harmonic mean of 441.", "The mean plasma frequency is 0.51 eV for the majority spin and 0.00 eV for the minority spin, which add in squares. In these sums the two spins have 0.08 and 0.00 states per eV and atom. With one relaxation time, the current's spin polarisation is 100%, in favour of the majority spin.", "In this method it has few carriers, whose number rests on a slight overlap of the bands, so these figures are only rough.", "The remaining notes are on the crystal's structure and ground state.", "The magnetic order is undecided, since the lowest states are too close to rank with confidence.", "The ground state's bands, in r²SCAN, touch or overlap only slightly, and that functional can close a real gap."]}, "run_times": {"this_property": ["r²SCAN single point with band energies, 6 runs (7 atoms, 640 k-points, spin-polarised): from 1.8 min (bands at 320 k-points) to 3.5 min (bands at 504 k-points) on 16 vCPUs, summing to 16 min.", "BoltzTraP2, band interpolation and Boltzmann transport, 3 runs (7 atoms, 6 bands): from 4 s (148 irreducible k-points) to 6 s (1,009 irreducible k-points) on 4 vCPUs (AMD EPYC), summing to 15 s.", "Together these used 4.4 vCPU-hours."]}}